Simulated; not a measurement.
{"formula": "Ca5As2OS", "space_group": "Cmc2_1", "property": "electric field gradients and quadrupole couplings", "method": {"name": "r²SCAN", "program": "dft", "known_error": "In our tests on 74 crystals, 83 quadrupole couplings of various elements lay typically 10% from the measured ones, and within 25% four times in five, though small ones can be far off."}, "notes": ["The gradients are for atoms at rest. Vzz is the tensor's principal value of largest size. A coupling is the size of eQVzz/h, for the isotope's tabulated quadrupole moment Q (Stone, IAEA, INDC(NDS)-0833, 2021). A site's number counts its element's sites in the structure's order.", "The remaining notes are on the crystal's structure and ground state.", "The gap in r²SCAN is typically 20 to 30% too narrow, by our tests."], "caution": "Some of these results are doubtful; see the notes after them.", "structure": {"cell": {"a": 4.186, "b": 16.77, "c": 11.892}, "sites": [["Ca", "4a", 0, 0.0084, 0], ["Ca", "4a", 0, 0.1337, 0.2242], ["Ca", "4a", 0, 0.1705, 0.5872], ["Ca", "4a", 0, 0.212, 0.8955], ["Ca", "4a", 0, 0.4635, 0.2417], ["As", "4a", 0, 0.3663, 0.535], ["As", "4a", 0, 0.3915, 0.9102], ["O", "4a", 0, 0.0368, 0.6744], ["S", "4a", 0, 0.2969, 0.2338]], "relaxed_in": "r²SCAN", "starting_structure": "a calculated one from the Alexandria database"}, "values": {"sites": {"Ca1": {"Vzz_1e21_V_per_m2": 0.81, "asymmetry": 0.02, "isotope": "43Ca", "quadrupole_coupling_size_MHz": 0.8, "highest_NQR_line_MHz": 0.172}, "Ca2": {"Vzz_1e21_V_per_m2": 1.52, "asymmetry": 0.36, "isotope": "43Ca", "quadrupole_coupling_size_MHz": 1.5, "highest_NQR_line_MHz": 0.317}, "Ca3": {"Vzz_1e21_V_per_m2": -0.6, "asymmetry": 0.97, "isotope": "43Ca", "quadrupole_coupling_size_MHz": 0.593, "highest_NQR_line_MHz": 0.114}, "Ca4": {"Vzz_1e21_V_per_m2": 2.99, "asymmetry": 0.03, "isotope": "43Ca", "quadrupole_coupling_size_MHz": 2.95, "highest_NQR_line_MHz": 0.632}, "Ca5": {"Vzz_1e21_V_per_m2": -6.2, "asymmetry": 0.58, "isotope": "43Ca", "quadrupole_coupling_size_MHz": 6.12, "highest_NQR_line_MHz": 1.27}, "As1": {"Vzz_1e21_V_per_m2": -5.74, "asymmetry": 0.71, "Vzz_axis": "along a", "isotope": "75As", "quadrupole_coupling_size_MHz": 43.1, "highest_NQR_line_MHz": 23.3}, "As2": {"Vzz_1e21_V_per_m2": 4.07, "asymmetry": 0.23, "Vzz_axis": "towards a neighbouring Ca", "isotope": "75As", "quadrupole_coupling_size_MHz": 30.6, "highest_NQR_line_MHz": 15.4}, "O": {"Vzz_1e21_V_per_m2": 2.62, "asymmetry": 0.54, "isotope": "17O", "quadrupole_coupling_size_MHz": 1.62, "highest_NQR_line_MHz": 0.463}, "S": {"Vzz_1e21_V_per_m2": 1.25, "asymmetry": 0.91, "isotope": "33S", "quadrupole_coupling_size_MHz": 2.1, "highest_NQR_line_MHz": 1.19}}}, "ground_state": {"method": "r²SCAN", "program": "dft", "energy_above_hull_meV_per_atom": 93, "magnetic_order": "none"}, "notes_on_the_results": {"notes": ["By Löwdin's projections, As1's p orbital along the axis of Vzz holds 1.46 electrons, and the two across it 1.43 each on average; As2's p orbital along the axis of Vzz holds 1.42 electrons, and the two across it 1.46 each on average. These counts move charge from anions to cations, so they compare only between sites with like neighbours, and to about 0.03 electron. In our tests an imbalance of under 0.2 electron followed the gradient poorly.", "Where the asymmetry is near 1, Vzz's sign and axis say little."]}, "run_times": {"this_property": ["r²SCAN single point with electric field gradients (18 atoms, 120 k-points): 49 s on 4 vCPUs (AMD EPYC).", "r²SCAN single point (18 atoms, 120 k-points): 70 s on 4 vCPUs (AMD EPYC).", "Together these used 7.9 vCPU-minutes."]}}